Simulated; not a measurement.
{"formula": "La6FeIn2", "space_group": "P-62m", "property": "electric field gradients and quadrupole couplings", "method": {"name": "r²SCAN", "program": "dft", "known_error": "In our tests on 74 crystals, none a known magnet or with a U, 83 quadrupole couplings lay typically 10% from the measured ones, but small ones can be far off, and in four salts with nearly degenerate d orbitals Fe's Mössbauer splittings were mostly 1.6 to 3 times too large."}, "notes": ["The gradients are for atoms at rest. Vzz is the tensor's principal value of largest size. A coupling is the size of eQVzz/h, for the isotope's tabulated quadrupole moment Q (Stone, IAEA, INDC(NDS)-0833, 2021). A site's number counts its element's sites in the structure's order.", "Spin–orbit coupling is left out, which can move the gradients at and beside In. In our tests it moved some heavy elements' by next to nothing, and Bi's in Bi₂Se₃ by over half.", "The remaining notes are on the crystal's structure and ground state.", "r²SCAN puts the magnetic metals Cr, Fe and Co too low in energy beside many of their compounds, so one that has been made can seem unstable, most of all where that element is among its competing phases.", "r²SCAN can give a metal moments that are too large, or that the real one lacks, and can choose the wrong order."], "caution": "Some of these results are doubtful; see the notes after them.", "values": {"sites": {"La1": {"Vzz_1e21_V_per_m2": 13.0, "asymmetry": 0.25, "isotope": "139La", "quadrupole_coupling_size_MHz": 65.0, "highest_NQR_line_MHz": 13.8}, "La2": {"Vzz_1e21_V_per_m2": 3.72, "asymmetry": 0.58, "isotope": "139La", "quadrupole_coupling_size_MHz": 18.5, "highest_NQR_line_MHz": 3.83}, "Fe": {"Vzz_1e21_V_per_m2": -6.24, "asymmetry": 0.12}, "In": {"Vzz_1e21_V_per_m2": 2.05, "asymmetry": 0.1, "Vzz_axis": "along c", "isotope": "115In", "quadrupole_coupling_size_MHz": 38.4, "highest_NQR_line_MHz": 6.39}}}, "structure": {"cell": {"a": 8.437, "c": 4.669}, "sites": [["La", "3f", 0.4156, 0, 0], ["La", "3g", 0.774, 0, 0.5], ["Fe", "1a", 0, 0, 0], ["In", "2d", "1/3", "2/3", 0.5]], "relaxed_in": "r²SCAN", "starting_structure": "a calculated one from the Alexandria database"}, "ground_state": {"method": "r²SCAN", "program": "dft", "energy_above_hull_meV_per_atom": 72, "magnetic_order": "antiferromagnetic"}, "notes_on_the_results": {"notes": ["By Löwdin's projections, In's p orbital along the axis of Vzz holds 0.83 electrons, and the two across it 0.83 each on average. These counts move charge from anions to cations, so they compare only between sites with like neighbours, and to about 0.03 electron. In our tests an imbalance of under 0.2 electron followed the gradient poorly.", "At La1, La2 and Fe, a coarser mesh of k-points may change the gradient by up to a quarter, or by 0.04 × 10²¹ V/m² where it is small.", "The gradients are those of the magnetic state, whose order, uneven filling of the orbitals or slight distortion can give a site a gradient or an asymmetry that the structure's symmetry forbids. Where it makes a site's atoms differ, the largest is given. Vzz runs from +12.1 to +13.0 at La1. An NQR line leaves out the hyperfine field of that order, which would split it.", "The remaining notes are on the crystal's structure and ground state.", "The crystal's relaxation moved far from the starting structure.", "In its magnetic order, a distortion shifts atoms by up to 0.02 Å, which is averaged out in the structure that is given."]}, "run_times": {"this_property": ["r²SCAN single point with electric field gradients, 2 runs (18 atoms, spin-polarised): 85 s (384 k-points) and 1.8 min (180 k-points) on 16 vCPUs.", "r²SCAN single point (18 atoms, 180 k-points, spin-polarised): 2.6 min on 16 vCPUs (Intel Xeon).", "Together these used 93 vCPU-minutes."]}}